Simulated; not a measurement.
{"material": "amorphous Ti₀.₉Ga₀.₁O₁.₉₅ on GaN", "family": "amorphous insulators on GaN and silicon carbide", "design": {"channel": "GaN", "host": "Ti", "guest": "Ga", "share": 0.1, "nitrogen": 0}, "what": "one cell of amorphous Ti₀.₉Ga₀.₁O₁.₉₅", "formula": "Ga4Ti32O70", "method": "Quenched from the melt with the learned potential PET-MAD, which also gave the vibrations, and relaxed with its cell in r²SCAN (our DFT code). The gap with vibrations is from one snapshot, so its difference from the gap at rest is noisy. A gap is at Γ. It passes over one filled level for every 20 anions, and up to as many empty ones that are spread over fewer than ten atoms. The number of empty levels that are passed over is 2 in r²SCAN, 2 in HSE06, and in dielectric-dependent PBE0 2 at rest and 1 in the snapshot. So those four gaps may not all end on the same level. With 1 empty level passed over in each, and the same filled ones, the gaps would be 3.34, 4.57, 5.26 and 5.26 eV. Our DFT code is version 0.2.0, and VASP is version 6.6.1, in our patched build r10. PET-MAD gives forces in two ways, as the gradient of its energy and by a quicker direct prediction, which needn't agree with it. This cell was quenched with the gradient, and the glasses in the method's own check against measurements with the direct forces. The optical permittivity is from r²SCAN in VASP.", "check_against_measurements": {"summary": "Barriers for holes were compared with 18 photoemission values from three groups, mostly of simple oxides on GaN. A change of insulator within one group's values was 0.63 eV off, against 1.03 eV for predicting no change, but among the metal oxides alone it was hardly better than predicting no change. Barriers for electrons failed the same check (1.6 eV off, no better than no change), and oxynitrides, the interface's own dipole and the other properties are unchecked.", "properties": {"barrier for holes": {"bar": "missed, with an error in a change of 0.63 eV, where 0.5 was allowed and predicting no change gives 1.03", "least_change_taken_as_resolved": "0.65 eV"}}, "failed": {"barrier for electrons": "an error in a change of 1.63 eV, against a bar of 0.50 and 1.60 for predicting no change"}}, "known_limit": "Against 12 measured cases on GaN and SiC, ten of this method's conduction edges were within about 0.8 eV, as often high as low. MgO's was about 3 eV too low, and that of an oxide of Al and Ti 1.5 eV too high. So a change in the barrier for electrons between insulators was no better than predicting none.", "caveats": ["By our own rule, a cell is partly crystallised if its cations' strongest Bragg peak is over half a perfect crystal's. Glassy ones have 0.15 to 0.4 of it, and some lie between.", "The hybrid's gaps of these glasses can miss those of real films by about 2 eV either way. Silica's is 9.9 eV against a measured 8.9 (Afanas'ev and Stesmans, 2000), and MgO's barriers on GaN are 2.3 eV for holes and 0.1 for electrons, against a measured 1.2 and 2.8 (Supardan and colleagues, 2019)."], "quench_ps": 14.4, "partly_crystallised": false, "density_g_cm3": 3.247, "optical_permittivity_zz": 4.136, "gap_ev": {"r2scan": 3.497, "hse06": 4.707, "dielectric_dependent_pbe0": 5.394, "dielectric_dependent_pbe0_with_vibrations": 5.259}, "cations": {"Ga": {"anions_around": 4.25, "median_bond_angstrom": 1.863}, "Ti": {"anions_around": 5.125, "median_bond_angstrom": 1.896}}, "largest_force_left_ev_angstrom": 0.036, "structure_from_learned_potential": {"lattice_angstrom": [[11.453, 0.0, 0.0], [0.0, 11.453, 0.0], [0.0, 0.0, 11.453]], "sites_fractional": [["O", 0.6084, 0.9734, 0.8449], ["O", 0.1538, 0.6435, 0.5807], ["O", 0.8379, 0.0304, 0.5547], ["O", 0.5416, 0.7378, 0.8571], ["O", 0.9161, 0.2662, 0.9737], ["O", 0.4609, 0.1038, 0.5189], ["Ti", 0.4973, 0.4178, 0.1277], ["Ti", 0.2325, 0.7043, 0.0798], ["Ti", 0.7379, 0.2919, 0.0052], ["O", 0.1387, 0.6048, 0.1457], ["Ti", 0.581, 0.1177, 0.8952], ["O", 0.2813, 0.1774, 0.1111], ["O", 0.4065, 0.7479, 0.048], ["Ti", 0.4859, 0.3454, 0.7979], ["Ti", 0.2831, 0.9353, 0.7756], ["O", 0.122, 0.4084, 0.9316], ["Ti", 0.8406, 0.6719, 0.0172], ["O", 0.7058, 0.6422, 0.0911], ["O", 0.2889, 0.7593, 0.2297], ["O", 0.7979, 0.3168, 0.1545], ["Ti", 0.5471, 0.0726, 0.387], ["Ti", 0.2051, 0.0547, 0.0442], ["Ti", 0.0943, 0.7849, 0.664], ["O", 0.4121, 0.1865, 0.2973], ["O", 0.109, 0.9196, 0.7592], ["O", 0.8984, 0.5109, 0.5415], ["Ti", 0.0575, 0.5225, 0.6369], ["O", 0.0558, 0.8123, 0.2873], ["O", 0.098, 0.0202, 0.1554], ["O", 0.6491, 0.1866, 0.3448], ["Ga", 0.1433, 0.8725, 0.4086], ["O", 0.8017, 0.2846, 0.6603], ["O", 0.2619, 0.7744, 0.7146], ["O", 0.0474, 0.8519, 0.5377], ["Ti", 0.7546, 0.8998, 0.5352], ["O", 0.4846, 0.1755, 0.7652], ["Ti", 0.7717, 0.4246, 0.7317], ["O", 0.3479, 0.3992, 0.1639], ["O", 0.3721, 0.5461, 0.5557], ["Ga", 0.0876, 0.0803, 0.7631], ["O", 0.9798, 0.6819, 0.7139], ["O", 0.5003, 0.0946, 0.023], ["O", 0.9557, 0.4467, 0.7566], ["Ti", 0.2921, 0.2932, 0.2724], ["Ti", 0.4196, 0.0913, 0.1593], ["Ti", 0.8955, 0.1701, 0.6023], ["Ga", 0.0216, 0.6567, 0.2421], ["O", 0.9279, 0.5431, 0.9984], ["O", 0.5372, 0.7373, 0.2583], ["O", 0.7925, 0.3924, 0.3764], ["Ti", 0.9656, 0.4135, 0.9163], ["O", 0.2891, 0.9716, 0.9218], ["Ti", 0.0172, 0.8878, 0.1227], ["Ti", 0.2541, 0.4603, 0.8626], ["O", 0.5922, 0.4704, 0.2533], ["O", 0.4323, 0.5276, 0.793], ["O", 0.0545, 0.158, 0.6261], ["O", 0.3164, 0.3963, 0.3958], ["O", 0.3975, 0.3323, 0.6448], ["O", 0.5904, 0.2911, 0.1236], ["O", 0.7699, 0.6495, 0.3298], ["O", 0.2789, 0.6037, 0.9446], ["Ti", 0.4197, 0.8262, 0.1899], ["Ti", 0.5554, 0.8548, 0.7537], ["O", 0.1002, 0.418, 0.519], ["O", 0.3553, 0.3447, 0.8939], ["O", 0.3271, 0.9652, 0.1349], ["O", 0.5943, 0.2939, 0.9058], ["O", 0.9155, 0.9672, 0.0265], ["O", 0.9894, 0.5233, 0.3201], ["Ti", 0.6483, 0.6294, 0.2384], ["Ti", 0.5196, 0.5575, 0.626], ["O", 0.1301, 0.821, 0.0345], ["O", 0.6358, 0.9485, 0.449], ["O", 0.7409, 0.1375, 0.9607], ["O", 0.5203, 0.5253, 0.0159], ["O", 0.0909, 0.1079, 0.9265], ["O", 0.429, 0.9351, 0.7063], ["Ti", 0.9143, 0.1027, 0.9379], ["O", 0.8235, 0.752, 0.5399], ["O", 0.5002, 0.981, 0.2592], ["Ti", 0.8205, 0.7261, 0.725], ["O", 0.1445, 0.0328, 0.4131], ["Ti", 0.6939, 0.3246, 0.2716], ["O", 0.1946, 0.4619, 0.7113], ["O", 0.8229, 0.7532, 0.8815], ["O", 0.7778, 0.4083, 0.8887], ["O", 0.144, 0.2583, 0.319], ["O", 0.6255, 0.5592, 0.5128], ["Ti", 0.4476, 0.6315, 0.9258], ["Ti", 0.377, 0.1657, 0.6345], ["Ti", 0.1148, 0.1755, 0.4558], ["Ti", 0.2736, 0.3978, 0.5438], ["O", 0.2506, 0.2302, 0.5344], ["Ga", 0.7756, 0.6066, 0.4834], ["O", 0.4849, 0.7172, 0.6319], ["O", 0.7508, 0.5927, 0.7122], ["O", 0.9135, 0.0908, 0.7823], ["O", 0.2558, 0.0873, 0.7157], ["O", 0.7055, 0.8535, 0.6831], ["O", 0.9508, 0.2376, 0.4594], ["Ti", 0.9463, 0.4127, 0.4182], ["O", 0.9221, 0.7403, 0.1359], ["Ti", 0.3229, 0.7084, 0.5777], ["O", 0.2828, 0.8079, 0.4668], ["O", 0.6082, 0.4245, 0.7066]]}, "structure_after_r2scan": {"lattice_angstrom": [[11.533, 0.177, -0.058], [0.177, 11.249, 0.161], [-0.058, 0.161, 11.556]], "sites_fractional": [["O", 0.6084, 0.9677, 0.8478], ["O", 0.154, 0.6414, 0.5853], ["O", 0.8326, 0.0365, 0.5513], ["O", 0.5255, 0.7438, 0.8534], ["O", 0.9177, 0.262, 0.9759], ["O", 0.4666, 0.109, 0.519], ["Ti", 0.4995, 0.4188, 0.1306], ["Ti", 0.2344, 0.6997, 0.0831], ["Ti", 0.7369, 0.2891, 0.0073], ["O", 0.1399, 0.5995, 0.1458], ["Ti", 0.5838, 0.1128, 0.9031], ["O", 0.2791, 0.172, 0.0918], ["O", 0.4055, 0.7412, 0.0528], ["Ti", 0.4835, 0.3448, 0.8009], ["Ti", 0.2821, 0.933, 0.776], ["O", 0.1199, 0.4103, 0.9332], ["Ti", 0.8385, 0.6778, 0.0167], ["O", 0.7048, 0.6511, 0.0894], ["O", 0.2893, 0.75, 0.2317], ["O", 0.8006, 0.313, 0.1538], ["Ti", 0.5408, 0.0768, 0.3828], ["Ti", 0.2038, 0.0463, 0.0407], ["Ti", 0.0951, 0.7851, 0.6636], ["O", 0.4096, 0.1891, 0.2928], ["O", 0.1109, 0.9199, 0.7577], ["O", 0.9019, 0.5152, 0.5389], ["Ti", 0.0546, 0.5205, 0.6374], ["O", 0.0559, 0.8108, 0.2867], ["O", 0.0933, 0.025, 0.1524], ["O", 0.6484, 0.1855, 0.3432], ["Ga", 0.1395, 0.8725, 0.4069], ["O", 0.8038, 0.2923, 0.649], ["O", 0.2646, 0.7734, 0.7128], ["O", 0.0473, 0.8561, 0.5372], ["Ti", 0.7502, 0.9052, 0.5337], ["O", 0.4896, 0.1713, 0.7724], ["Ti", 0.7697, 0.4254, 0.7314], ["O", 0.35, 0.4051, 0.1668], ["O", 0.3771, 0.5434, 0.5625], ["Ga", 0.0885, 0.0845, 0.7608], ["O", 0.9795, 0.6834, 0.7134], ["O", 0.5057, 0.0862, 0.0305], ["O", 0.955, 0.4445, 0.7579], ["Ti", 0.2958, 0.3106, 0.2874], ["Ti", 0.4123, 0.0917, 0.1564], ["Ti", 0.8962, 0.1712, 0.5996], ["Ga", 0.0237, 0.6544, 0.2399], ["O", 0.9194, 0.5413, 0.9969], ["O", 0.5382, 0.7334, 0.263], ["O", 0.7934, 0.3949, 0.3743], ["Ti", 0.9644, 0.4118, 0.9173], ["O", 0.2918, 0.9599, 0.921], ["Ti", 0.0186, 0.8903, 0.124], ["Ti", 0.2515, 0.4586, 0.8652], ["O", 0.5968, 0.4708, 0.2515], ["O", 0.4301, 0.5256, 0.7961], ["O", 0.0564, 0.1571, 0.6204], ["O", 0.3201, 0.4078, 0.405], ["O", 0.395, 0.3242, 0.6527], ["O", 0.594, 0.2895, 0.1245], ["O", 0.7738, 0.6529, 0.3276], ["O", 0.2767, 0.6041, 0.9441], ["Ti", 0.4166, 0.8202, 0.1918], ["Ti", 0.5515, 0.8611, 0.7497], ["O", 0.1007, 0.4146, 0.5244], ["O", 0.3541, 0.3405, 0.8968], ["O", 0.3241, 0.9605, 0.1364], ["O", 0.5929, 0.2921, 0.9098], ["O", 0.915, 0.9631, 0.0204], ["O", 0.9925, 0.5189, 0.3173], ["Ti", 0.6535, 0.6304, 0.2368], ["Ti", 0.5253, 0.56, 0.625], ["O", 0.1346, 0.8254, 0.039], ["O", 0.632, 0.9461, 0.4444], ["O", 0.7437, 0.1337, 0.9625], ["O", 0.5227, 0.5229, 0.0141], ["O", 0.0892, 0.1033, 0.9213], ["O", 0.4263, 0.9513, 0.6999], ["Ti", 0.917, 0.1013, 0.9323], ["O", 0.8239, 0.7564, 0.5395], ["O", 0.4927, 0.9799, 0.2626], ["Ti", 0.8203, 0.7285, 0.7243], ["O", 0.1468, 0.0348, 0.4102], ["Ti", 0.6995, 0.3229, 0.2709], ["O", 0.1949, 0.4548, 0.7133], ["O", 0.8198, 0.7578, 0.8775], ["O", 0.7757, 0.4033, 0.8861], ["O", 0.1494, 0.2684, 0.3214], ["O", 0.6302, 0.564, 0.5134], ["Ti", 0.4413, 0.6306, 0.9237], ["Ti", 0.3832, 0.1533, 0.6423], ["Ti", 0.1185, 0.1788, 0.4556], ["Ti", 0.2735, 0.3936, 0.5546], ["O", 0.2564, 0.2272, 0.5351], ["Ga", 0.7769, 0.6125, 0.4812], ["O", 0.4831, 0.721, 0.6291], ["O", 0.7495, 0.5946, 0.7128], ["O", 0.9136, 0.0991, 0.7754], ["O", 0.2538, 0.0925, 0.7234], ["O", 0.7006, 0.8558, 0.6803], ["O", 0.9545, 0.2379, 0.4547], ["Ti", 0.9455, 0.412, 0.4188], ["O", 0.9248, 0.7401, 0.1327], ["Ti", 0.3226, 0.7062, 0.5783], ["O", 0.2797, 0.8055, 0.4642], ["O", 0.6059, 0.4237, 0.7096]]}, "run_times": ["r²SCAN and HSE06 on the channel's crystal in our DFT code (4 atoms): 11 s on 16 vCPUs (Intel Xeon).", "melt and quench of the insulator on the channel with PET-MAD, 10 runs (289 atoms): 696 to 1,691 s each on 16 vCPUs (AMD EPYC, Intel Xeon).", "r²SCAN relaxation of the stack in our DFT code, 10 runs (379 atoms): 372 to 1,015 s each on 16 vCPUs (AMD EPYC, Intel Xeon).", "melt, quench and vibrations of the glass with PET-MAD, on its energy's gradient, 6 runs (106 atoms): 3,658 to 5,012 s each on 4 vCPUs (AMD EPYC).", "r²SCAN relaxation of the glass in our DFT code, 6 runs (106 atoms): 174 to 737 s each on 16 vCPUs (AMD EPYC, Intel Xeon).", "levels of the glass in our DFT code, once with HSE06 and twice with dielectric-dependent PBE0, 6 runs (106 atoms): 296 to 1,195 s each on 16 vCPUs (AMD EPYC, Intel Xeon)."]}